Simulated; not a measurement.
{"formula": "Cs2NpB2O7", "space_group": "C2/c", "property": "band gap", "method": {"name": "HSE06, without phonons or spin–orbit coupling", "program": "dft", "known_error": "We have no test on such magnets, and in our tests on four magnetic dioxides of actinides HSE06 missed the measured gap by 0.3 eV on average."}, "notes": ["The least direct gap is taken within one spin.", "Spin–orbit coupling, which is left out, splits a partly filled f shell, and may change this gap markedly.", "Coordinates of k are in the reciprocal axes of the conventional cell.", "The remaining notes are on the crystal's structure and ground state.", "A partly filled 5f shell has several states in r²SCAN, and a calculation can end in one that is up to 0.1 eV per atom above the lowest, with another gap and another ranking of the magnetic orders.", "The ground state's moments on neptunium are the spins alone, without the orbital moments that spin–orbit coupling brings. The real moments on neptunium, and their order, may be quite different, or they may vanish.", "r²SCAN puts the filled 5f levels of neptunium too high and the empty ones too low, so the real gap may be much wider than r²SCAN's, as it was by 1.5 to 2 eV in our tests of three dioxides.", "r²SCAN can choose the wrong magnetic order, or give one to a crystal that really has none."], "caution": "The crystal's structure or ground state is in some doubt; see the notes after the results.", "structure": {"cell": {"a": 13.165, "b": 5.325, "c": 13.334, "beta": 117.14}, "sites": [["Cs", "8f", 0.1027, 0.2191, 0.6505], ["Np", "4c", 0.25, 0.25, 0], ["B", "8f", 0.0871, 0.2577, 0.3527], ["O", "4e", 0, 0.1712, 0.25], ["O", "8f", 0.119, 0.4981, 0.8678], ["O", "8f", 0.1343, 0.0768, 0.4334], ["O", "8f", 0.1888, 0.3045, 0.0962]], "relaxed_in": "r²SCAN", "starting_structure": "a guess, made by putting other elements into another crystal's structure, and relaxing or resizing it with learned potentials"}, "values": {"band_gap_eV": 3.77, "gap_type": "indirect", "valence_top_at": "Γ", "conduction_bottom_at": "zone-boundary point k = (0.5, 0.5, −0.5)", "least_direct_gap_eV": 3.84, "least_direct_gap_at": "Γ", "band_gap_with_spin_orbit_eV": null, "sizes_of_the_largest_moments_within_atomic_spheres_μB": {"Np": 0.85}}, "ground_state": {"method": "r²SCAN", "program": "dft", "energy_above_hull_meV_per_atom": 0, "band_gap_eV": 1.77, "band_gap_with_spin_orbit_eV": 1.37, "magnetic_order": "ferromagnetic", "kind_of_order_is_decided_in_this_method": false}, "notes_on_the_results": {"notes": ["Both edges belong to the majority spin.", "HSE06 with spin–orbit coupling isn't set up here for magnets. The change that the coupling makes in r²SCAN would leave a gap of 3.37 eV, but what it does to this partly filled shell there needn't hold in HSE06.", "The remaining notes are on the crystal's structure and ground state.", "The magnetic order is undecided, since the lowest states are too close to rank with confidence."]}, "run_times": {"this_property": ["HSE06 single point with band energies, 2 runs (24 atoms, 25 k-points, bands at 8 k-points, spin-polarised): 6.3 to 7.8 min each on 16 vCPUs (AMD EPYC).", "PBEsol+U single point, 2 runs (24 atoms, 9 k-points, spin-polarised): 25 to 30 s each on 4 vCPUs (Intel Xeon).", "PBEsol+U search for the lowest filling of the orbitals (24 atoms, 9 k-points, spin-polarised, light settings): 2.1 min on 4 vCPUs (Intel Xeon).", "Together these used 4.0 vCPU-hours."]}}